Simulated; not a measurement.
{"formula": "Bi4Te5S", "space_group": "Cm", "property": "relaxed structure and formation energy", "method": {"name": "r²SCAN+rVV10", "program": "dft", "known_error": "On layered crystals in our tests, it missed measured formation enthalpies by 0.08 eV per atom and volumes by 1.9% on average. Its competing phases and elements may have used one too. Put on one zero, their energies agreed within 0.13 meV per atom in nine of ten, but about one magnetic run in fifty ended in another state."}, "notes": ["A learned potential took the relaxation's first steps, and DFT finished it. No distortion of lower symmetry was looked for, except any that an order of spins or orbitals brings, so the crystal may be unstable against one.", "The hull is built from a list of measured and predicted phases of these elements, in the same method. Most of those were relaxed by a learned potential and then loosely by DFT, which in a few left the potential's cell as it was.", "Without spin–orbit coupling, which lowers free atoms of Tl, Pb, Bi and Po, the cohesive energy is too high.", "A label such as Bi1 counts that element's sites, in the structure's order.", "The formation energy is relative to rhombohedral Bi, trigonal Te and orthorhombic S₈.", "Our list of phases has no other structure of this formula, so none was compared.", "Without spin–orbit coupling, the gap in r²SCAN+rVV10 of a compound of Pb, Bi or Po can be far wider than the real one, as it is in PbTe and Bi₂Te₃.", "With spin–orbit coupling a gap in r²SCAN+rVV10 is usually too narrow, so it needn't be nearer the real one than the gap without."], "caution": "Some of these results are doubtful; see the notes after them.", "values": {"formation_energy_eV_per_atom": -0.275, "energy_above_hull_meV_per_atom": 28, "cohesive_energy_eV_per_atom": 2.85, "band_gap_eV": 0.67, "gap_is_direct": true, "least_direct_gap_eV": 0.67, "density_g_per_cm3": 7.44, "volume_Å3_per_atom": 33.62, "magnetic_order": "none", "formation_energy_with_spin_orbit_eV_per_atom": -0.189, "band_gap_with_spin_orbit_eV": 0.0, "states_at_fermi_level_with_spin_orbit_per_eV_per_atom": null, "dimensions_of_bonding": 2, "is_polar": true, "nearest_neighbours_Å": {"Bi–S": 2.72, "Bi–Te": 3.04}, "neighbours": {"Bi1": "2 S at 2.80 Å (101° apart) and 4 Te (1 at 3.10, 1 at 3.21 and 2 at 3.23 Å) [BiS₂Te₄ octahedron, angles 84 to 101°]", "Bi2": "6 Te (3 at 3.04, 1 at 3.26 and 2 at 3.31 Å) [BiTe₆ octahedron, angles 82 to 93°]", "Bi3": "1 S at 2.72 Å and 5 Te (2 at 3.05, 2 at 3.24 and 1 at 3.29 Å) [BiSTe₅ octahedron, angles 82 to 97°]", "Bi4": "6 Te at 3.05 to 3.25 Å [BiTe₆ octahedron, angles 85 to 94°]", "Te1": "6 Bi at 3.21 to 3.26 Å", "Te2, Te4 and Te5": "3 Bi at 3.04 to 3.10 Å", "Te3": "6 Bi at 3.23 to 3.31 Å", "S": "3 Bi (1 at 2.72 and 2 at 2.80 Å)"}, "lowest_mixture_of_other_formulas": [{"formula": "Bi2Te3", "space_group": "R-3m", "share_of_atoms": 0.5, "formation_energy_eV_per_atom": -0.268, "structure_is_from": "the Materials Project"}, {"formula": "Bi2Te2S", "space_group": "R-3m", "share_of_atoms": 0.5, "formation_energy_eV_per_atom": -0.339, "structure_is_from": "the Materials Project"}], "energy_above_that_mixture_meV_per_atom": 28}, "structure": {"cell": {"a": 20.866, "b": 4.335, "c": 7.49, "beta": 97.09}, "sites": [["Bi", "2a", 0, 0, 0], ["Bi", "2a", 0.2017, 0, 0.4103], ["Bi", "2a", 0.4974, 0, 0.5204], ["Bi", "2a", 0.6968, 0, 0.9108], ["Te", "2a", 0.0997, 0, 0.7068], ["Te", "2a", 0.2827, 0, 0.0997], ["Te", "2a", 0.5962, 0, 0.21], ["Te", "2a", 0.7838, 0, 0.6107], ["Te", "2a", 0.9161, 0, 0.3146], ["S", "2a", 0.4359, 0, 0.8204]], "relaxed_in": "r²SCAN+rVV10", "before_relaxation": {"source": "a calculated one, made by putting other elements into a structure from the Materials Project or the Crystallography Open Database and relaxing it with the learned potential PET-OMat", "space_group": "Cm", "cell": {"a": 21.536, "b": 4.394, "c": 7.601, "beta": 96.82}, "sites": [["Bi", "2a", 0, 0, 0], ["Bi", "2a", 0.1927, 0, 0.4035], ["Bi", "2a", 0.4982, 0, 0.5197], ["Bi", "2a", 0.6927, 0, 0.9085], ["Te", "2a", 0.0974, 0, 0.7056], ["Te", "2a", 0.2748, 0, 0.0996], ["Te", "2a", 0.5941, 0, 0.2074], ["Te", "2a", 0.7731, 0, 0.5993], ["Te", "2a", 0.9185, 0, 0.3156], ["S", "2a", 0.44, 0, 0.8217]]}}, "notes_on_the_results": {"notes": ["The values with spin–orbit coupling rest on a further run, with no atom moved. All the others leave it out. In our tests on four compounds of Pb, formation energies lay 0.12 eV per atom below measured enthalpies on average without the coupling, and 0.03 below with it. Its states at the Fermi level have no value with spin–orbit coupling, since the mesh of k-points doesn't resolve so few.", "With a gap as narrow as this crystal's, r²SCAN+rVV10 can put the wrong valley lowest, as it does in Ge.", "Through its 4 Te and 2 S, Bi1 shares edges with 9 Bi, and corners with 3 Bi (Bi–Te–Bi 177 to 180°). Through their 6 Te, Bi2 and Bi4 each share edges with 9 Bi, and corners with 3 Bi (Bi–Te–Bi 177 to 180°). Through its 5 Te and 1 S, Bi3 shares edges with 9 Bi, and corners with 3 Bi (Bi–Te–Bi 177 to 179°).", "The strongest bonds, judged by their lengths, form layers, and the shortest contact between those is Te–Te at 3.73 Å.", "No moments survive from a start with parallel spins.", "The band gap is direct, at Γ.", "With spin–orbit coupling any gap is at most 0.02 eV."]}, "run_times": {"relaxation_and_ground_state": ["The learned potential PET-MAD, first guess at the structure, which DFT may not use (10 atoms): 14 s on 4 vCPUs (AMD EPYC).", "r²SCAN+rVV10 single point, 2 runs (10 atoms, 36 k-points): 18 s and 27 s (spin-polarised) on 4 vCPUs (Intel Xeon).", "r²SCAN+rVV10 relaxation (10 atoms, 60 k-points, 9 steps): 1.7 min on 4 vCPUs (Intel Xeon Platinum 8375C).", "r²SCAN+rVV10 relaxation (10 atoms, 135 k-points, 4 steps): 12 s on 16 vCPUs (AMD EPYC).", "r²SCAN+rVV10 single point with band energies, 2 runs (10 atoms, 80 k-points): 31 s (bands at 20 k-points) and 68 s (bands at 114 k-points) on 4 vCPUs (Intel Xeon 6975P-C).", "r²SCAN+rVV10+SOC single point with band energies (10 atoms, 36 k-points, bands at 11 k-points): 74 s on 4 vCPUs (Intel Xeon 6975P-C).", "r²SCAN+rVV10+SOC single point with band energies (10 atoms, 36 k-points, with a search for the band edges over many further k-points): 47 s on 16 vCPUs (AMD EPYC).", "r²SCAN+rVV10+SOC single point with density of states (10 atoms, 64 k-points, 512-point k-mesh for the density of states): 3.5 min on 16 vCPUs (AMD EPYC).", "Together these used 94 vCPU-minutes."]}}